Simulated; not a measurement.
{"title": "On β-PbF₂(111), AlCl(CH₃)₂ hands one Cl to one Pb atom, and leaves with one of the surface's halogen atoms", "sort": "barrier of a ligand exchange", "process": "A model of a step in thermal atomic layer etching. Materials and reagents are varied systematically, so this pair needn't be a known or workable etch.", "equation": "F* + AlCl(CH₃)₂ → Cl* + AlF(CH₃)₂", "notation": "A star marks what is bound to the surface. Each gas is the one written molecule, though some would condense or form dimers, as those of Al and Ga do strongly.", "surface": "β-PbF₂(111). The reacting atom is one of the top Pb atoms, chosen for its low coordination. It starts with 7 F as neighbours, of which no F is terminal. Only paths that hand the ligand to that atom were searched.", "series": [{"series": "On fluorides and fluorinated surfaces, AlCl(CH₃)₂ hands one Cl to a metal atom, and leaves with one of the surface's halogen atoms", "what_changes": "the surface", "here": "β-PbF₂(111)"}, {"series": "On the (111) face of a fluorite difluoride, AlCl(CH₃)₂ hands one Cl to a metal atom, and leaves with one of the surface's halogen atoms", "what_changes": "the compound", "here": "PbF₂"}, {"series": "On β-PbF₂(111), a reagent hands one Cl to one Pb atom, and leaves with one of the surface's halogen atoms", "what_changes": "the reagent", "here": "AlCl(CH₃)₂"}, {"series": "On β-PbF₂(111), a compound of Al hands one Cl to one Pb atom, and leaves with one of the surface's halogen atoms", "what_changes": "the ligands that stay", "here": "AlCl(CH₃)₂"}, {"series": "On β-PbF₂(111), Al(CH₃)₂L hands one L to one Pb atom, and leaves with one of the surface's halogen atoms", "what_changes": "the ligand L", "here": "Cl"}, {"series": "On β-PbF₂(111), AlCl(CH₃)₂ hands one Cl after another to one Pb atom", "what_changes": "the number that the atom has already", "here": 0}], "method": {"slab": "The slab was cut from the crystal, at r²SCAN+rVV10's lattice, as a stoichiometric and nonpolar one whose ending the learned potential PET-MAD chose. Both its sides were relaxed in r²SCAN+rVV10 before its lowest atoms were held. For this record DFT relaxed all but the 18 held atoms of the slab's 81 (Pb₂₇F₅₄), in a periodic cell of 12.50 by 12.50 Å at 60° (1.35 nm²) that is 25 Å high.", "dft": "Plane-wave PAW DFT, with a cutoff of 570 eV (around which the plane waves fade out), the Γ point alone, Gaussian smearing of 0.02 eV and a dipole correction. Each gas is one molecule in a box, at the same cutoff. Structures were converged on r²SCAN+rVV10's own forces, to 0.03 eV/Å unless a doubt says otherwise, by our optimiser, in which a learned potential only chooses the next point. Each energy is then a single point with a search for lower electronic states, magnetic ones included. The values in HSE06-D3(BJ), rev-vdW-DF2, RPBE and ωB97M-V are such single points on r²SCAN+rVV10's structures, and not those methods' own minima or saddles. RPBE has no dispersion term, so can put a state that dispersion binds, as it does a large adsorbed molecule, far too high.", "search": "Paths were searched with the potential PET-MAD (PET-MAD-S 1.6, learned from r²SCAN without spin), with D3(BJ) added. From 16 choices of reacting atoms it relaxed 273 poses with the bonds half made, tried to climb from 51 of them to saddles, and drove the bonds from 20 other starts, and found 14 paths, repeats included. The choices were of these sorts: Al goes to a bridging F of the same Pb atom; Al goes to a bridging F that isn't bonded to that Pb atom. 2 of the lowest paths were then tried in DFT. The record gives one that runs downhill from the gas if there is one, and otherwise the lowest, preferring those without side reactions. A lower path, or another reaction altogether, may exist. Any barrier between the gas and the path's start wasn't searched for in DFT. Where a path's products lie above its saddle, it was ranked mostly by their energy in the potential. The potential also searched for deeper bound states, from about 30 starts in which the ligand had already passed.", "zero_point_terms": "They are harmonic, from the vibrations of 15 atoms at and around the reacting bonds, with all the others held.", "warnings": "The optimiser's points go through the program's interface for dynamics, which can warn of a trajectory's energy whenever the search jumps to an unrelated structure. A real change of electronic state at a given structure shows against its single point, and is then listed as a doubt."}, "known_errors": ["This sort missed our check against the temperatures at which chlorosilanes begin to exchange Cl for F on fluoride powders, which tests only an order. Over 14 cases, the path's highest point over the free reagent in r²SCAN+rVV10 put 16 of 22 like pairs (73%) in the measured order, where the mark was 75% and chance gives 50%. No other reagent or sort of surface was tested. Si(CH₃)₄, which doesn't react, lay above SiCl₄ on 5 of the 5 fluorides that have both values, where the mark was 5 of 6. No single step's measured barrier was found.", "A search with twice the effort and another seed led DFT to a highest saddle or a product over 0.1 eV lower in 8 of 28 repeated cases (by up to 1.19 eV), and to another sort of outcome in 3. On bare oxides alone, it found a lower one in 4 of 7. A finer k-mesh changed 14 cases' energies by 0.003 eV on average (0.4% of their mean size), and by at most 0.01.", "Molecules and crystals passed our check of the changes between like cases, against measured or tabulated enthalpies, which include the vibrations that these energies lack. r²SCAN+rVV10's mean errors, with their shares of the enthalpies' mean size, were 0.17 eV (5%) for 19 sublimations of halides, 0.10 eV (9%) for 13 gaseous dimers and adducts, 0.31 eV (33%) for 9 gas reactions that each exchange two to four F for Cl (half of it from InF₃ alone) and 0.33 eV (35%) for 4 reactions that form gaseous acetylacetonates. In the first two groups its values mostly lie above the enthalpies. On r²SCAN+rVV10's structures the four shares were 4, 8, 50 and 52% in HSE06-D3(BJ); 11, 10, 39 and 46% in rev-vdW-DF2; 43, 42, 41 and 53% in RPBE; 4, 5, 35 and 24% in ωB97M-V.", "Energies are electronic ones, extrapolated to no smearing, with no zero-point, thermal or entropy terms and no spin–orbit coupling. They hold for this slab and coverage, and the slab's size wasn't varied for this case."], "doubts": ["Some of these results are doubtful; see the notes after them."], "reacting_bonds": {"site_and_mechanism": "Al goes to a bridging F that isn't bonded to that Pb atom", "bonds_to_form": ["Cl83–Pb26", "Al82–F67"], "bonds_to_break": ["Al82–Cl83"]}, "outcome": "No saddle was found. The atoms were dragged into the product's bonding, and fell out of it when they were let go. So as far as it was followed, this path needs only the rise to the products apart. The rest of the way to the gas wasn't calculated. Off this path, a larger rise is the leaving molecule's desorption (with any later settling of the surface), after the exchange, from the most strongly bound state that a separate search found.", "values": [{"quantity": "rise with no saddle", "definition": "The energy of the products apart less that of the adsorbed complex. r²SCAN+rVV10 found no saddle on the way. The other methods didn't test for one.", "eV": {"r²SCAN+rVV10": 1.67, "HSE06-D3(BJ)": 1.64, "rev-vdW-DF2": 1.4, "RPBE": 0.73, "ωB97M-V": 1.66}, "agreement": "The slab's 4 methods with dispersion span 0.27 eV, or 16% of r²SCAN+rVV10's value.", "zero_point_term_to_add_eV": {"r²SCAN+rVV10": -0.03}}, {"quantity": "adsorption energy", "definition": "The energy of the adsorbed complex less that of the reactants apart. It's negative where the gas binds. That state is a chemically bound adduct, with Al82–F64 formed. Only places near the reacting sites were searched.", "eV": {"r²SCAN+rVV10": -2.37, "HSE06-D3(BJ)": -2.05, "rev-vdW-DF2": -1.53, "RPBE": -0.12, "ωB97M-V": -2.32}, "agreement": "The slab's 4 methods with dispersion agree on the sign, and span 0.84 eV, or 35% of r²SCAN+rVV10's value. RPBE, without dispersion, has the same sign as r²SCAN+rVV10.", "zero_point_term_to_add_eV": {"r²SCAN+rVV10": 0.04}}, {"quantity": "reaction energy", "definition": "The energy of the products apart less that of the reactants apart. It's negative where the step releases energy. The surface after was relaxed from this path's end, and may not be in its lowest form.", "eV": {"r²SCAN+rVV10": -0.7, "HSE06-D3(BJ)": -0.41, "rev-vdW-DF2": -0.13, "RPBE": 0.61, "ωB97M-V": -0.66}, "agreement": "The slab's 4 methods with dispersion agree on the sign, and span 0.57 eV, or 81% of r²SCAN+rVV10's value. RPBE, without dispersion, has the opposite sign to r²SCAN+rVV10.", "zero_point_term_to_add_eV": {"r²SCAN+rVV10": 0.02}}, {"quantity": "energy of the deepest bound state that a separate search found", "definition": "From the reactants apart. The potential proposed it, and DFT relaxed it. The way into it wasn't calculated. In it the exchange is done, and the molecule that is to leave is still adsorbed. It has the bonds Pb23–F67 2.50, Pb24–Cl83 2.98, Pb26–Cl83 2.96, Pb27–Cl83 2.97, F67–Al82 1.73, F69–Al82 1.79, Al82–C84 1.96 and Al82–C88 1.96 Å.", "eV": {"r²SCAN+rVV10": -2.52, "HSE06-D3(BJ)": -2.65, "rev-vdW-DF2": -2.2, "RPBE": -1.43, "ωB97M-V": -2.46}, "agreement": "The slab's 4 methods with dispersion agree on the sign, and span 0.45 eV, or 18% of r²SCAN+rVV10's value. RPBE, without dispersion, has the same sign as r²SCAN+rVV10."}, {"quantity": "rise from that state", "definition": "The energy of the leaving gas and the surface after the step, less that state's. It is the leaving molecule's desorption (with any later settling of the surface), after the exchange, from the most strongly bound state that a separate search found. It matters only if the molecule reaches that state. The other values count from the path's own states.", "eV": {"r²SCAN+rVV10": 1.82, "HSE06-D3(BJ)": 2.24, "rev-vdW-DF2": 2.07, "RPBE": 2.04, "ωB97M-V": 1.81}, "agreement": "The slab's 4 methods with dispersion span 0.43 eV, or 24% of r²SCAN+rVV10's value."}], "states": {"about": "All of these are r²SCAN+rVV10's, unless a key names another method. An atom's number is its place in the cell, and a bonded neighbour is any atom within about 1.3 times the sum of the covalent radii, which at a saddle can be a mere contact. Energies count from the surface before the step, with any arriving gas far away. A slab's gap and edges are those of the whole thin slab at its k-points, surface states and underside included, so they aren't the material's own. Where a molecule has no bound empty level, its LUMO is a state of its box. The dipole is the whole cell's, and is positive where its positive end is on top.", "in_order": [{"state": "the surface before the step", "is": "a minimum", "bonded_neighbours_Å": {"Pb26": "F46 2.46, F64 2.48, F66 2.49, F72 2.50, F51 2.56, F37 2.57, F59 2.57", "F67": "Pb27 2.49, Pb23 2.49, Pb20 2.50"}, "bader_charges_e": {"Pb26": 1.61, "F67": -0.81}, "gap_eV": {"r²SCAN+rVV10": 4.77, "HSE06-D3(BJ)": 5.62}, "band_edges_from_the_vacuum_eV": {"r²SCAN+rVV10": {"highest_filled": -6.67, "lowest_empty": -1.9}, "HSE06-D3(BJ)": {"highest_filled": -7.21, "lowest_empty": -1.59}}, "dipole_e_Å": 0.03}, {"state": "the arriving gas", "is": "a molecule of AlC₂H₆Cl", "lengths_Å": {"Al82–Cl83": 2.11}, "bonded_neighbours_Å": {"Al82": "C88 1.94, C84 1.94, Cl83 2.11", "Cl83": "Al82 2.11"}, "bader_charges_e": {"Al82": 2.36, "Cl83": -0.85}, "homo_lumo_gap_eV": {"r²SCAN+rVV10": 5.82, "HSE06-D3(BJ)": 6.49}}, {"state": "the adsorbed complex", "is": "a minimum off the path, the lowest that was found with the gas whole, which may lie at another site", "energy_eV": -2.37, "lengths_Å": {"Al82–Cl83": 2.28, "Al82–F64": 1.75, "Cl83–Pb26": 3.28}, "bonded_neighbours_Å": {"Pb26": "F46 2.40, F66 2.42, F37 2.42, F51 2.44, F59 2.48, F72 2.49", "F64": "Al82 1.75", "Al82": "F64 1.75, C84 1.95, C88 1.97, Cl83 2.28", "Cl83": "Al82 2.28"}, "bader_charges_e": {"Pb26": 1.56, "F64": -0.9, "Al82": 2.45, "Cl83": -0.85, "sum over the atoms from the gas": 0.03}, "gap_eV": {"r²SCAN+rVV10": 4.11, "HSE06-D3(BJ)": 5.01}, "dipole_e_Å": -0.13, "other_bonds_since_the_reactants": "Pb5–F66, Pb5–F68 and F64–Al82 formed, and Pb22–F37, Pb23–F68, Pb25–F66 and Pb26–F64 parted"}, {"state": "the path's start", "is": "a minimum", "energy_eV": -1.95, "lengths_Å": {"Cl83–Pb26": 3.54, "Al82–F67": 1.78, "Al82–Cl83": 2.22}}, {"state": "the path's end", "is": "no minimum, but the point to which the atoms were dragged", "energy_eV": -1.49, "lengths_Å": {"Cl83–Pb26": 2.8, "Al82–F67": 1.72, "Al82–Cl83": 2.95}, "other_bonds_since_the_reactants": "Pb23–F67 parted"}, {"state": "the surface after the step", "is": "a minimum", "lengths_Å": {"Cl83–Pb26": 3.07}, "bonded_neighbours_Å": {"Pb26": "F37 2.37, F64 2.43, F46 2.44, F66 2.45, F72 2.49, F59 2.63", "Cl83": "Pb24 2.95, Pb27 3.04"}, "bader_charges_e": {"Pb26": 1.55, "Cl83": -0.74}, "gap_eV": {"r²SCAN+rVV10": 4.45, "HSE06-D3(BJ)": 5.18}, "band_edges_from_the_vacuum_eV": {"r²SCAN+rVV10": {"highest_filled": -6.62, "lowest_empty": -2.17}, "HSE06-D3(BJ)": {"highest_filled": -7.12, "lowest_empty": -1.94}}, "dipole_e_Å": 0.07, "other_bonds_since_the_reactants": "Pb12–F64, Pb12–F72, Pb24–Cl83 and Pb27–Cl83 formed, and Pb19–F72, Pb24–F64 and Pb26–F51 parted"}, {"state": "the leaving gas", "is": "a molecule of AlC₂H₆F", "lengths_Å": {"Al82–F67": 1.66}, "bonded_neighbours_Å": {"F67": "Al82 1.66", "Al82": "F67 1.66, C84 1.94, C88 1.94"}, "bader_charges_e": {"F67": -0.89, "Al82": 2.41}, "homo_lumo_gap_eV": {"r²SCAN+rVV10": 6.15, "HSE06-D3(BJ)": 6.69}}]}, "structures": {"about": "Positions in Å of the reacting groups and the atoms that hold them, with the vacuum along +z. The minima and saddles are r²SCAN+rVV10's. The slab is periodic in its plane, so two bonded atoms may be printed a cell apart.", "the path's start": "Pb23 10.50 10.87 13.34; Pb24 2.06 10.82 13.36; Pb26 4.18 7.22 13.43; Pb27 6.16 10.85 13.39; F37 2.03 8.40 12.50; F46 4.18 7.22 10.99; F59 4.12 4.78 12.50; F64 4.12 9.65 13.79; F66 2.08 6.01 14.02; F67 8.48 9.71 14.45; F72 6.25 5.96 13.80; Al82 8.20 9.54 16.20; Cl83 6.27 8.46 16.01; C84 9.64 8.38 16.84; H85 10.61 8.89 16.79; H86 9.50 8.08 17.88; H87 9.73 7.46 16.26; C88 7.94 11.38 16.84; H89 8.87 11.95 16.79; H90 7.19 11.93 16.26; H91 7.60 11.41 17.89", "the surface after the step": "Pb23 10.44 10.89 13.33; Pb24 2.09 10.81 13.38; Pb26 4.07 7.26 13.26; Pb27 6.16 10.88 13.26; F37 2.12 8.41 12.55; F46 3.95 7.09 10.83; F59 4.13 4.74 12.52; F64 4.77 9.27 12.09; F66 2.06 6.03 13.94; F72 6.27 6.74 12.21; Cl83 4.13 9.66 15.17", "the deeper bound state": "Pb23 4.16 -0.12 13.45; Pb24 2.01 10.86 13.40; Pb26 4.16 7.14 13.40; Pb27 6.31 10.86 13.40; F37 2.16 8.46 12.52; F46 4.16 7.19 10.88; F59 4.17 4.74 12.50; F64 6.17 8.46 12.52; F66 2.08 6.00 14.04; F67 4.17 0.41 15.89; F69 4.16 2.50 14.39; F72 6.25 6.00 14.04; Al82 4.17 2.12 16.14; Cl83 4.17 9.61 15.04; C84 2.44 2.77 16.79; H85 1.59 2.34 16.26; H86 2.28 2.53 17.85; H87 2.35 3.86 16.73; C88 5.89 2.78 16.79; H89 6.75 2.38 16.23; H90 5.96 3.87 16.75; H91 6.07 2.51 17.83"}, "notes_on_the_results": {"doubts": ["With a first anionic ligand this site rebuilds locally, which in three cases gained only 0.1 to 0.2 eV in r²SCAN+rVV10. The other methods probably differ mostly over that, and not over the exchange. The vacancy rebuilds likewise.", "In the adsorbed complex, from which the rise with no saddle counts, the gas is bonded to F64 and not to the reacting site. In r²SCAN+rVV10 0.42 eV of that value is its move from there to the path's start."]}, "run_times": ["search for a molecule's low forms with the learned potential OrbMol-v2, 2 runs (10 atoms): 18 to 21 s each on 8 vCPUs (AMD EPYC).", "search for the step's paths with the learned potential PET-MAD and D3(BJ) (91 atoms): 4,250 s on 16 vCPUs (AMD EPYC).", "r²SCAN+rVV10 relaxation, with the learned potential PET-MAD choosing the steps, 13 runs (81 to 91 atoms): 27 to 228 s each on 16 vCPUs (AMD EPYC, AMD EPYC 9755, Intel Xeon, Intel Xeon 6975P-C).", "r²SCAN+rVV10 single point, with a search for lower electronic states, 15 runs (81 to 91 atoms): 49 to 308 s each on 16 vCPUs (AMD EPYC, AMD EPYC 9755, Intel Xeon, Intel Xeon 6975P-C).", "r²SCAN+rVV10 relaxation of a molecule in the DFT code, with the learned potential PET-MAD choosing the steps, 3 runs (10 atoms): 19 to 48 s each on 8 vCPUs (AMD EPYC, Intel Xeon 6975P-C).", "r²SCAN+rVV10 single point of a molecule in the DFT code, with a search for lower electronic states, 5 runs (10 atoms): 26 to 54 s each on 8 vCPUs (AMD EPYC, AMD EPYC 9755).", "r²SCAN+rVV10 search for saddles and their ends in the DFT code, with the learned potential PET-MAD choosing the steps (91 atoms): 3,987 s on 16 vCPUs (Intel Xeon).", "rev-vdW-DF2 single point of a molecule in the DFT code, with a search for lower electronic states, 4 runs (10 atoms): 18 to 37 s each on 8 vCPUs (AMD EPYC, Intel Xeon).", "RPBE single point of a molecule in the DFT code, with a search for lower electronic states, 4 runs (10 atoms): 11 to 16 s each on 8 vCPUs (AMD EPYC, AMD EPYC 9755).", "HSE06-D3(BJ) single point of a molecule in the DFT code, with a search for lower electronic states, 4 runs (10 atoms): 29 to 37 s each on 8 vCPUs (AMD EPYC, AMD EPYC 9755).", "ωB97M-V single point of a molecule in the DFT code, with a search for lower electronic states, 2 runs (10 atoms): 50 to 150 s each on 8 vCPUs (AMD EPYC, AMD EPYC 9755).", "rev-vdW-DF2 single point, with a search for lower electronic states, 4 runs (81 to 91 atoms): 28 to 78 s each on 16 vCPUs (AMD EPYC, Intel Xeon, Intel Xeon 6975P-C).", "RPBE single point, with a search for lower electronic states, 4 runs (81 to 91 atoms): 20 to 43 s each on 16 vCPUs (AMD EPYC, Intel Xeon 6975P-C).", "HSE06-D3(BJ) single point, with a search for lower electronic states, 3 runs (81 to 91 atoms): 13 to 21 s each on one H100.", "ωB97M-V single point, with a search for lower electronic states, 3 runs (81 to 91 atoms): 26 to 32 s each on one H100.", "rev-vdW-DF2 single points on 2 structures in the DFT code, with a search for lower electronic states (91 atoms): 82 s on 16 vCPUs (AMD EPYC).", "RPBE single points on 2 structures in the DFT code, with a search for lower electronic states (91 atoms): 62 s on 16 vCPUs (AMD EPYC).", "HSE06-D3(BJ) single points on 2 structures in the DFT code, with a search for lower electronic states (91 atoms): 32 s on one H100.", "ωB97M-V single points on 2 structures in the DFT code, with a search for lower electronic states (91 atoms): 53 s on one H100.", "r²SCAN+rVV10 force constants by finite differences in the DFT code, 3 runs (81 to 91 atoms): 242 to 822 s each on 16 vCPUs (AMD EPYC).", "r²SCAN+rVV10 force constants by finite differences in the DFT code, 2 runs (10 atoms): 241 to 350 s each on 8 vCPUs (AMD EPYC, AMD EPYC 9755).", "search for bound states with the learned potential PET-MAD and D3(BJ) (91 atoms): 309 s on 16 vCPUs (AMD EPYC).", "HSE06-D3(BJ) single point, with a search for lower electronic states (81 atoms): 15 s on one H200.", "ωB97M-V single point, with a search for lower electronic states (81 atoms): 24 s on one H200.", "search for low forms with the learned potential PET-MAD and D3(BJ) (81 atoms): 957 s on 16 vCPUs (AMD EPYC).", "r²SCAN+rVV10 relaxation of a molecule in the DFT code, with the learned potential OrbMol-v2 choosing the steps, 2 runs (10 atoms): 19 to 28 s each on 16 vCPUs (AMD EPYC).", "a run of the DFT code that needed more memory, 2 runs (10 atoms): 33 to 49 s each on 8 vCPUs (AMD EPYC).", "ωB97M-V single point of a molecule in the DFT code, with a search for lower electronic states, 2 runs (10 atoms): 17 to 19 s each on one H200."]}